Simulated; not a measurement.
{"formula": "MnSnSe4", "space_group": "C2/m", "property": "one free layer's structure and bands, and the energy to peel it off the crystal", "method": {"name": "r²SCAN+rVV10", "program": "dft", "known_error": "Layers with moments or a Hubbard U are all but untested against measurement, and in our tests of r²SCAN+rVV10 on others its exfoliation energies lay within the wide scatter of measurements for three crystals and 35% under the one measurement for a fourth, and of gapless layers only graphene has been compared, whose work function it put 0.3 eV too low."}, "notes": ["The layer's values leave out spin–orbit coupling.", "The free layer keeps the order of spins that it has within the crystal, and no other was tried.", "r²SCAN can give a metal moments that the real one lacks, so the layer's may be false, and so may the bands that it has with them.", "The shortest contact between the crystal's layers is Se–Se.", "The layer was relaxed with about 14 Å of vacuum between its images, keeping its symmetry, and wasn't tested for distortions or unstable vibrations. Its cell is converged to about 0.3% by its stress, with any steps made between relaxations in fixed cells.", "The space group and the ground state are the bulk crystal's, as are the sizes of the errors in the later notes, though their warnings about the method hold for the layer too.", "The remaining notes are on the crystal's structure and ground state.", "Without a U, r²SCAN+rVV10 can turn an insulating sulfide or selenide with moments into a metal, as r²SCAN did GaV₄S₈ in our tests, though most such metals had no gap in HSE06 either.", "r²SCAN+rVV10 can give a metal moments that are too large, or that the real one lacks, and can choose the wrong order."], "caution": "Some of these results are doubtful; see the notes after them.", "values": {"exfoliation_energy_meV_per_Å2": 18.5, "exfoliation_energy_meV_per_atom": 74, "exfoliation_energy_from_a_better_stacking_meV_per_Å2": 20.5, "layer_band_gap_eV": 0.0, "layer_band_overlap_eV": 0.09, "layer_work_function_eV": 5.86, "layer_magnetic_order": "ferromagnetic", "layer_net_moment_μB_per_formula_unit": 2.96, "layer_thickness_between_outermost_nuclei_Å": 3.04, "layer_strain_when_freed_percent": {"least": -0.9, "greatest": -0.5}, "layer_spacing_in_the_crystal_Å": 5.95, "shortest_contact_between_layers_Å": 3.54}, "structure": {"free_layer": {"layer_group_in_its_standard_setting": "p2/m11", "cell": {"a": 3.691, "b": 6.41, "gamma": 90.0}, "columns": ["element", "x", "y", "height_Å", "moment_within_its_sphere_μB"], "atoms": [["Mn", 0.0, 0.0, 0.0, 3.29], ["Sn", 0.5, 0.5, 0.0, 0.02], ["Se", 0.0, 0.6873, -1.522, -0.04], ["Se", 0.5, 0.1456, -1.439, -0.14], ["Se", 0.5, 0.8544, 1.439, -0.14], ["Se", 0.0, 0.3127, 1.522, -0.04]], "relaxed_in": "r²SCAN+rVV10"}, "bulk_crystal": {"cell": {"a": 13.346, "b": 3.723, "c": 6.44, "beta": 116.86}, "sites": [["Mn", "2a", 0, 0, 0], ["Sn", "2d", 0, 0.5, 0.5], ["Se", "4i", 0.1261, 0, 0.4314], ["Se", "4i", 0.3791, 0, 0.0325]], "relaxed_in": "r²SCAN+rVV10", "starting_structure": "a calculated one from the Alexandria database"}}, "ground_state": {"method": "r²SCAN+rVV10", "program": "dft", "energy_above_hull_meV_per_atom": 41, "magnetic_order": "ferromagnetic", "kind_of_order_is_decided_in_this_method": false}, "notes_on_the_results": {"notes": ["By an estimate from runs of rigid layers, the crystal would gain 2.0 meV/Å² by sliding its layers to another stacking.", "The layer's bands overlap only slightly, and the method makes gaps too narrow, so the real layer may have one.", "The remaining notes are on the crystal's structure and ground state.", "The magnetic order is undecided, since the lowest states are too close to rank with confidence."]}, "run_times": {"this_property": ["r²SCAN+rVV10 single point, 12 runs (6 atoms, spin-polarised): from 13 s (135 k-points, cell with vacuum) to 66 s (1,485 k-points) on 16 vCPUs (AMD EPYC), summing to 9.8 min.", "r²SCAN+rVV10 relaxation in a fixed cell, 4 runs (6 atoms, 135 k-points, spin-polarised, cell with vacuum): from 15 s (5 steps) to 22 s (4 steps) on 16 vCPUs (AMD EPYC), summing to 80 s.", "r²SCAN+rVV10 single point with band energies, 4 runs (6 atoms, 135 k-points, spin-polarised, cell with vacuum): from 18 s (bands at 30 k-points) to 25 s (bands at 161 k-points) on 16 vCPUs (AMD EPYC), summing to 82 s.", "Together these used 3.3 vCPU-hours."]}}